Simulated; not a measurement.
{"formula": "CaZnAsF", "space_group": "P4/nmm", "property": "Seebeck coefficient against doping and temperature", "of": {"carriers": "electrons"}, "method": {"name": "Boltzmann equation at a constant relaxation time, on r²SCAN's bands with spin–orbit coupling", "program": "The DFT code and BoltzTraP2 26.3.1", "known_error": "In our only tests with gaps over 1 eV in r²SCAN, on three oxides and TiCoSb, whose gaps reach 2.2 eV, it fell short of all 14 measured coefficients, typically by a third. Our checks add no k-points between the lines that a note describes, so a value can occasionally be off by several times what they show, above all where many bands cross near an edge, as in a supercell."}, "notes": ["Each mass is that of one parabolic band with as many electrons and the same conductivity or Seebeck coefficient.", "While one sign of carrier conducts, the coefficient depends on how the relaxation time changes with energy, and not on its length. The second set of values has scattering in proportion to the density of states, which in doped crystals missed measurements by more, nearly always falling short, and sometimes had the wrong sign.", "Doping only moves the Fermi level in the static crystal's bands, which is crude at 10²¹ per cm³. Phonon drag and polarons are left out, and whether the crystal can be so doped or so heated isn't calculated.", "The remaining notes are on the crystal's structure and ground state.", "The gap in r²SCAN is typically 20 to 30% too narrow, by our tests."], "caution": "Some of these results are doubtful; see the notes after them.", "structure": {"origin_choice": 2, "cell": {"a": 3.972, "c": 8.783}, "sites": [["Ca", "2c", 0.25, 0.25, 0.3562], ["Zn", "2a", 0.75, 0.25, 0], ["As", "2c", 0.25, 0.25, 0.8196], ["F", "2b", 0.75, 0.25, 0.5]], "relaxed_in": "r²SCAN", "starting_structure": "a calculated one from the Alexandria database"}, "values": {"net_doping_per_cm3": [1e+18, 1e+19, 1e+20, 1e+21], "seebeck_coefficient_microvolt_per_K": {"300 K": [-367, -182, -65, null], "600 K": [-473, -280, -126, null], "900 K": [-547, -352, -183, -92]}, "seebeck_coefficient_with_scattering_by_density_of_states_microvolt_per_K": {"300 K": [-312, -130, -25, null], "600 K": [-402, -209, -61, null], "900 K": [-461, -266, -99, -15]}, "seebeck_coefficient_by_axis_microvolt_per_K": {"a": {"300 K": [-367, -183, -66, null], "600 K": [-474, -282, -128, null], "900 K": [-549, -354, -185, -91]}, "c": {"300 K": [-360, -173, -37, null], "600 K": [-444, -250, -84, null], "900 K": [-501, -306, -133, -129]}}, "conductivity_over_relaxation_time_1e18_per_ohm_m_s": {"300 K": [0.1, 1.0, 8.1, null], "600 K": [0.091, 0.89, 7.8, null], "900 K": [0.082, 0.81, 7.4, 62]}, "conductivity_over_relaxation_time_by_axis_1e18_per_ohm_m_s": {"a": {"300 K": [0.15, 1.4, 12, null], "600 K": [0.13, 1.3, 11, null], "900 K": [0.12, 1.2, 11, 92]}, "c": {"300 K": [0.016, 0.16, 0.94, null], "600 K": [0.013, 0.12, 0.82, null], "900 K": [0.0095, 0.092, 0.69, 3.3]}}, "undoped_seebeck_coefficient_microvolt_per_K": {"900 K": -174}, "undoped_seebeck_coefficient_with_scattering_by_density_of_states_microvolt_per_K": {"900 K": -716}, "undoped_seebeck_coefficient_by_axis_microvolt_per_K": {"a": {"900 K": -156}, "c": {"900 K": -857}}, "undoped_conductivity_over_relaxation_time_1e18_per_ohm_m_s": {"900 K": 0.0017}, "undoped_conductivity_over_relaxation_time_by_axis_1e18_per_ohm_m_s": {"a": {"900 K": 0.0025}, "c": {"900 K": 0.00013}}, "undoped_carriers_of_each_sign_per_cm3": {"900 K": 1.3e+16}, "fermi_level_above_the_conduction_band_bottom_eV": {"300 K": [-0.04, 0.03, 0.17, null], "600 K": [-0.15, -0.02, 0.15, null], "900 K": [-0.28, -0.1, 0.12, 0.5]}, "conductivity_mass_in_electron_masses": {"300 K": [0.27, 0.28, 0.35, null], "600 K": [0.31, 0.32, 0.36, null], "900 K": [0.34, 0.35, 0.38, 0.45]}, "seebeck_mass_in_electron_masses": {"300 K": [0.37, 0.38, 0.48, null], "600 K": [0.43, 0.44, 0.52, null], "900 K": [0.51, 0.52, 0.6, 1.1]}, "highest_power_factor_over_relaxation_time_1e10_W_per_m_K2_s": {"300 K": 6.2, "600 K": 24, "900 K": 52}, "doping_at_that_power_factor_per_cm3": {"300 K": 9e+20, "600 K": 9e+20, "900 K": 1e+21}, "seebeck_coefficient_at_that_power_factor_microvolt_per_K": {"300 K": -33, "600 K": -64, "900 K": -92}, "with_a_coefficient_of_at_least_100_microvolt_per_K": {"highest_power_factor_over_relaxation_time_1e10_W_per_m_K2_s": {"300 K": 3.6, "600 K": 14, "900 K": 48}, "doping_at_that_power_factor_per_cm3": {"300 K": 3e+19, "600 K": 2e+20, "900 K": 7e+20}, "seebeck_coefficient_at_that_power_factor_microvolt_per_K": {"300 K": -116, "600 K": -101, "900 K": -101}}, "gap_of_these_bands_eV": 1.41}, "ground_state": {"method": "r²SCAN", "program": "dft", "energy_above_hull_meV_per_atom": 29, "magnetic_order": "none"}, "notes_on_the_results": {"notes": ["The bands have a gap of 1.41 eV, against a gap of 1.49 eV without spin–orbit coupling.", "Within 0.3 eV of their bottom, the conduction bands have minima at Γ (one valley).", "The sums count the calculated bands' states within 1.2 eV of the band edges, with BoltzTraP2's limit on the Fermi function's argument (fd._FD_XMAX) set to 60. For the second set, our script finds the mean squared velocity at each energy in bins of 0.005 meV, on up to eight randomly shifted k-meshes.", "BoltzTraP2 interpolated the bands from 543 k-points that symmetry leaves distinct, and misses further points near the edges by about 1 meV. The crystal's lattice planes lie up to 8.8 Å apart, so each k-point near a band edge was put on a line of 12 across the zone, at right angles to those planes. As a check, the sums were repeated with lines of half as many, and with a Fourier series that is smoother from one line to the next, each time with other random shifts. That changes the given tables of Seebeck coefficients and conductivities by 3% or less, with a coefficient's size taken as at least 86 μV/K and at most 500.", "The undoped values hang on the gap, and the coefficient above all on the assumption that electrons and holes have the same relaxation time. At 900 K they hold only for a perfect crystal, since a real one's defects can outnumber so few carriers. At 300 and 600 K so few carriers cross the gap that they aren't given.", "A null Seebeck coefficient at one doping is where the Fermi level would lie over 0.5 eV beyond the gap, which wasn't calculated.", "The values without an axis are for grains of all orientations side by side. It can conduct under 5% as well along c as it does at best, so the coefficient there is of little use, and a few carriers of the other sign can set it.", "The highest power factor is sought among the dopings of 10¹⁷ to 10²¹ per cm³ that give the coefficient the carriers' own sign, and leave the Fermi level within 0.5 eV of the gap. At 300, 600 and 900 K it is still rising at one of those limits. At 300, 600 and 900 K its coefficient is under 100 μV/K in size, so the carriers' own conduction of heat would leave a poor thermoelectric."]}, "run_times": {"this_property": ["r²SCAN+SOC single point with band energies, 4 runs (8 atoms, 64 k-points): from 8 s (bands at 26 k-points) to 18 s (bands at 244 k-points) on 16 vCPUs (AMD EPYC), summing to 45 s.", "r²SCAN+SOC single point with band energies (8 atoms, 64 k-points, bands at 159 k-points): 2.9 min on 4 vCPUs (Intel Xeon).", "BoltzTraP2, band interpolation and Boltzmann transport, 3 runs (8 atoms, 7 bands): from 20 s (543 irreducible k-points) to 27 s (467 irreducible k-points) on 4 vCPUs (AMD EPYC), summing to 71 s.", "BoltzTraP2, band interpolation and search for valleys (8 atoms, 7 bands, 390 irreducible k-points): 10 s on 4 vCPUs (AMD EPYC).", "Together these used 29 vCPU-minutes."]}}